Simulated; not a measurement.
{"formula": "Y2ZnS4", "space_group": "Pnma", "property": "point defect", "of": {"defect": "Zn on S's site", "site": ["S", "8d", 0.1679, 0.5158, 0.2463]}, "method": {"name": "DD-RSH-CAM supercell at one k-point, with the atoms held where r²SCAN left them after a search in PBEsol, and corrected for its size", "program": "VASP 6.6.1, with our DFT code for the band gap and the permittivities, and pydefect 0.10.1 for the correction", "known_error": "This sort of defect wasn't checked systematically, but donors' levels deeper than 0.1 eV were 0.4 eV from measured ones on average, and anion vacancies' 0.2 eV."}, "notes": ["The remaining notes are on the crystal's structure and ground state.", "The gap in r²SCAN is typically 20 to 30% too narrow, by our tests."], "caution": "Some of these results are doubtful; see the notes after them.", "values": {"host_band_gap_eV": 3.97, "stable_charges": [4, 2, 0, -1], "further_charges_may_be_stable": true, "transition_levels": [{"charges": "+4/+2", "above_valence_band_eV": 1.75, "below_conduction_band_eV": 2.23}, {"charges": "+2/0", "above_valence_band_eV": 2.94, "below_conduction_band_eV": 1.03}, {"charges": "0/-1", "above_valence_band_eV": 3.76, "below_conduction_band_eV": 0.21}]}, "structure": {"cell": {"a": 13.518, "b": 7.892, "c": 6.306}, "sites": [["Y", "4a", 0, 0, 0], ["Y", "4c", 0.2336, 0.25, 0.4947], ["Zn", "4c", 0.4081, 0.25, 0.912], ["S", "4c", 0.0687, 0.25, 0.7414], ["S", "4c", 0.4096, 0.25, 0.2738], ["S", "8d", 0.1679, 0.5158, 0.2463]], "relaxed_in": "r²SCAN", "starting_structure": "a calculated one from the Materials Project"}, "ground_state": {"method": "r²SCAN", "program": "our DFT code", "energy_above_hull_meV_per_atom": 17, "magnetic_order": "none"}, "notes_on_the_results": {"notes": ["Charges from +4 to −4 were calculated, in a supercell of 56 atoms whose images lie 10.1 Å apart. There, at one mean-value k-point, away from Γ, VASP relaxed 33 defect structures with PBEsol, and then, with r²SCAN, the best at each charge that the defect held. A relaxation stops, often at its first step in the second functional, once it is predicted to gain under 4 meV more in the first or 8 meV in the second, and that gain is counted. One that runs out of steps may have up to 50 meV left. The size correction (after Kumagai and Oba) uses a static permittivity of 11.8 to 14.0 by axis. Of three sites it is on the one that is lowest at a charge of −4, by 0.16 and 0.16 eV in PBEsol. Its other charges were started only there, and on another site its levels may differ.", "VASP then ran DD-RSH-CAM on seven of the defect's structures and on the perfect cell, with the atoms held. Those are the states that were stable in r²SCAN or might become so, and the hybrid hasn't tested any other charge. The valence-band top is the perfect cell's highest level, moved by r²SCAN's step from its k-point to the true top, and the gap of 4.0 eV is DD-RSH-CAM's by our DFT code. DD-RSH-CAM's share of exact exchange falls from 100% at short range to 18% at long range, which is the inverse of the crystal's electronic permittivity, and is half way between at 0.4 Å.", "As the Fermi level rises through the gap, the defect's charge goes from +4 to +2, then 0, then −1. (+4/+2) lies 1.75 eV above the valence-band top and 2.23 eV below the conduction-band bottom. It takes more than one electron at once (negative U), and there the charge +3 lies 0.41 eV higher. (+2/0) lies 2.94 eV above the valence-band top and 1.03 eV below the conduction-band bottom. It takes more than one electron at once, but there the charge +1 lies 0.07 eV higher, so near that a negative U isn't shown. (0/−1) lies 3.76 eV above the valence-band top and 0.21 eV below the conduction-band bottom.", "Counting from the valence-band top, the study from r²SCAN's energies, in HSE06's gap of 3.4 eV, has (+4/+2) at 1.22 eV; (+2/0) at 2.45 eV; (0/−1) at 3.08 eV. That puts (+4/+2) 2.17 eV, (+2/0) 0.93 eV and (0/−1) 0.31 eV below HSE06's conduction-band bottom.", "At a charge of −1, with one unpaired electron and 69% of the atoms' spin on two Y and one Zn, it has 1 Zn at 2.49 Å and 3 Y at 2.80 to 2.94 Å, where S had 1 Zn at 2.36 Å and 3 Y at 2.76 Å, and lies 0.4 Å off the site. At a charge of 0, it has 3 S at 2.63 to 3.16 Å, 2 Y at 2.95 to 3.09 Å and 1 Zn at 3.02 Å, where S had 1 Zn at 2.36 Å and 3 Y at 2.76 Å (of which 1 Y is now 3.37 Å away and 1 Zn is now 3.72 Å away), and lies 1.9 Å off the site. At a charge of +2, it has 2 S at 2.40 to 2.54 Å and 1 Zn at 2.52 Å, where S had 1 Zn at 2.36 Å and 3 Y at 2.76 Å (of which 3 Y are now 3.03 to 4.84 Å away), and lies 1.9 Å off the site. At a charge of +4, it has 4 S at 2.36 to 2.44 Å, where S had 1 Zn at 2.36 Å and 3 Y at 2.76 Å (of which 3 Y are now 3.48 to 5.99 Å away and 1 Zn is now 3.36 Å away), and lies 3.2 Å off the site, and one Zn atom has moved 0.7 Å away from the defect's site.", "At a charge of +2, DD-RSH-CAM leaves a force of 0.7 eV/Å, net of any in the perfect cell, on an atom, so that state might gain up to some tenths of an eV by relaxing.", "At a charge of +4 it has moved so far that it is really an interstitial beside a vacancy. Only the nearest neighbours are listed, so longer bonds may be left out.", "The remaining notes are on the crystal's structure and ground state.", "Learned potentials relaxed some other structures of this formula and put them higher, and DFT didn't calculate them, so one may still be lower."]}, "run_times": {"this_property": ["Our DFT code, r²SCAN DFPT permittivity and Born charges with their ground state (28 atoms, 24 k-points, further k-points of its own for the field's response): 3.4 min on 16 vCPUs (AMD EPYC).", "Our DFT code, RPA@r²SCAN dielectric matrix at one q-point with its ground state (28 atoms, 2 k-points, 2,806 empty bands, 100 eV screening cutoff): 2.6 min on 16 vCPUs (AMD EPYC).", "Our DFT code, DD-RSH-CAM single point (28 atoms, 18 k-points): 2.6 min on 32 vCPUs (Intel Xeon).", "Our DFT code, r²SCAN single point (28 atoms, 18 k-points): 12 s on 4 vCPUs (AMD EPYC 9R45).", "Our DFT code, HSE06 single point (28 atoms, 18 k-points): 1.9 min on 32 vCPUs (AMD EPYC).", "Our DFT code, r²SCAN single point with band energies (28 atoms, 32 k-points, bands at 4 k-points): 35 s on 4 vCPUs (Intel Xeon 6975P-C).", "Our DFT code, r²SCAN DFPT Γ-point phonons, permittivity and Born charges with their ground state (28 atoms, 24 k-points, further k-points of its own for the field's response): 6.5 min on 16 vCPUs (AMD EPYC).", "pydefect, finite-size charge corrections, 43 runs: 2 to 3 s each on 4 vCPUs, summing to 93 s.", "Its runs, timed or not, include those on the perfect crystal, and the semilocal search for the defect's structures."]}}